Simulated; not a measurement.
{"material": "amorphous SiO₂/largely crystalline HfO₂ with an oxide layer of 75% Ba and 25% Yb", "family": "dipole layers between amorphous silica and largely crystalline hafnia", "design": {"dopant": "Yb", "codopant": "Ba", "share": 75}, "added_cations_1e14_per_cm2": {"Ba": 5.44, "Yb": 1.81}, "method": "Learned potentials made this structure. NEP89 quenched the two films, and PET-MAD relaxed them, and then, with every mass set to 25 u, melted the middle of the stack at 5000 K, held it at 3200 K for 4.5 ps, cooled it to 1400 K in 9 ps and then to 100 K, and relaxed it. r²SCAN in VASP at 420 eV (PAW, Γ point, dipole correction) then relaxed it for up to 12 steps, towards 0.12 eV/Å. Atoms tagged 0 stayed where the potentials put them, and those tagged 2 moved as one body. A threshold shift is the vacuum step of a blank, which is the same stack with a layer of HfO₂, less this stack's. The learned potential is poor for open 4f shells, so it melted Lu in place of Yb, and only the DFT relaxation tells the two apart. There Yb is trivalent, with its 4f electrons held in the core, so their levels are left out of the gap. Our DFT code has no PAW file of Eu, Gd or Yb with 4f in the core, so VASP calculated these cells. The undoped ones are our DFT code's.", "check_against_measurements": "This method missed its check: for six elements, differences between mean shifts were 0.32 V off, where 0.25 was allowed and predicting no change gives 0.44. That supports a large change's direction, and not its size. The other quantities are unchecked. No measured shift was compared for Ba. No measured shift was compared for Yb.", "limits": "There is no silicon channel, gate metal or fixed charge, and the layer was put at the interface by hand. The potentials have no explicit long-range electrostatics. PET-MAD's energies favour large dipoles more than r²SCAN's do, so it probably exaggerates differences between layers. The slab's free faces can set its gap. The melt's height is fixed by an assumed volume for each oxide, which the added thickness mostly repeats.", "note": "This is one small glass. Its step scatters from glass to glass by 0.6 to 1.2 V, depending on the layer, so only the mean of many is a prediction. A state's shares are of its weight inside VASP's PAW spheres, and another division would give other shares.", "zero_of_the_shifts": "The blank only adds HfO₂ to HfO₂, which should shift nothing, yet its vacuum step lies 0.26 ± 0.05 V from that of the stack with no layer, for an unknown cause. So the zero of these shifts is unsure by about that much, and those from the blank were mostly more negative than the measured ones.", "threshold_shift_of_all_cells_V": {"mean": -1.179, "standard_error": 0.086, "cells": 127, "mean_from_the_stack_with_no_layer": -0.911}, "r2SCAN": {"vacuum_step_hafnia_less_silica_eV": -0.801, "slab_gap_eV": 4.015, "highest_filled_state_shares": {"O": 0.98, "Si": 0.02, "Hf": 0.0, "Yb": 0.0, "Ba": 0.01}, "lowest_empty_state_shares": {"O": 0.2, "Si": 0.03, "Hf": 0.69, "Yb": 0.04, "Ba": 0.03}, "threshold_shift_V": -0.748, "largest_force_left_eV_per_angstrom": 0.164, "dopants": {"Ba": {"effective_coordination_number": 5.13, "oxygen_bond_angstrom": 2.683, "share_of_its_oxygens_on_Si": 0.79, "share_of_its_oxygens_on_Hf": 0.38}, "Yb": {"effective_coordination_number": 5.69, "oxygen_bond_angstrom": 2.238, "share_of_its_oxygens_on_Si": 0.42, "share_of_its_oxygens_on_Hf": 0.67}}, "Si_O_Si_bridges": 39, "oxygens_on_one_Si": 18, "O_O_bonds": 0}, "structure_from_the_learned_potentials": {"cell_angstrom": [10.5, 10.5, 30.0], "elements": "O O Si O O O O O O O Si O O O Si Si O O Si Si O O Si Si O O Si O Si Si O Si Si Si Si Si O Si Si O Si O Si O O O O O Si O O O O O O Si O O O O O O O Si O O Si O O O O O Hf O O Hf O O O O O Hf Hf Hf O Hf O O O O Hf O O O Hf O O Hf Hf O O O O O O O Hf O O O Hf Hf Hf O O O O O O O O Hf O O O Hf Hf Hf O Hf O Hf O O Hf O O O O Hf Hf Hf O O Yb O O O O O Ba Ba Ba Ba Ba O O O O Ba Yb", "tags": "01011101001011010000100101111100011100000000010100001111011111011111100021121221221111222221221111221121121221112112212122112112122221121122122111111111111111111", "positions_angstrom": [[8.918, 8.432, 8.599], [3.285, 10.361, 12.738], [9.775, 1.052, 7.366], [7.37, 9.672, 10.285], [9.579, 9.056, 11.269], [5.538, 0.447, 11.394], [4.837, 8.443, 8.197], [9.223, 0.621, 14.405], [6.283, 1.078, 8.813], [0.777, 1.049, 6.778], [4.477, 6.717, 11.689], [5.702, 6.305, 5.769], [0.815, 0.546, 11.438], [4.975, 6.568, 10.161], [7.134, 6.383, 6.641], [0.166, 10.332, 17.044], [3.78, 4.45, 5.514], [2.109, 9.531, 5.653], [1.842, 8.138, 6.495], [5.511, 2.351, 8.168], [6.83, 0.706, 15.573], [2.535, 3.349, 7.468], [4.111, 5.93, 6.165], [8.701, 3.323, 10.616], [6.579, 3.515, 7.945], [0.986, 1.302, 16.94], [0.456, 1.455, 10.213], [2.811, 6.437, 11.565], [8.392, 1.055, 15.709], [8.592, 8.521, 10.17], [4.159, 5.885, 7.789], [8.142, 3.76, 7.667], [2.794, 3.078, 9.037], [6.506, 6.288, 16.198], [1.973, 4.417, 14.405], [9.211, 6.032, 11.742], [8.94, 2.442, 7.066], [2.239, 0.499, 6.352], [9.228, 8.556, 7.009], [8.087, 7.658, 6.239], [5.133, 6.892, 8.632], [8.111, 5.044, 6.642], [3.501, 2.99, 6.203], [4.367, 2.756, 9.236], [4.866, 2.257, 6.693], [10.198, 2.778, 10.834], [2.849, 6.98, 5.846], [6.664, 7.611, 15.258], [3.508, 9.333, 8.527], [3.264, 0.193, 7.633], [6.653, 6.576, 8.183], [2.259, 8.384, 8.064], [8.289, 6.973, 10.717], [0.292, 5.807, 11.149], [1.806, 4.282, 12.752], [4.27, 9.881, 11.605], [0.204, 7.961, 6.551], [2.35, 4.31, 10.066], [7.622, 2.037, 10.826], [5.146, 5.701, 12.666], [4.762, 8.338, 12.003], [0.311, 9.994, 18.674], [8.663, 4.085, 9.178], [6.769, 0.685, 10.313], [3.505, 9.667, 10.121], [8.476, 4.517, 11.719], [1.791, 5.143, 11.352], [1.844, 1.87, 9.473], [2.273, 5.899, 14.988], [9.102, 10.183, 6.756], [2.8, 1.732, 5.421], [9.939, 0.973, 8.986], [10.255, 8.013, 24.153], [6.554, 2.367, 18.912], [8.451, 2.585, 20.681], [6.755, 2.765, 24.155], [1.494, 7.846, 20.662], [1.508, 4.058, 24.527], [3.255, 1.29, 22.765], [4.998, 10.417, 20.982], [10.253, 9.264, 22.569], [3.255, 2.764, 24.153], [4.973, 1.2, 19.44], [10.283, 8.86, 20.397], [3.369, 10.334, 18.913], [8.397, 6.274, 19.051], [8.505, 1.619, 24.579], [3.255, 6.541, 22.767], [6.756, 6.54, 22.767], [8.504, 9.308, 24.527], [8.505, 5.428, 23.054], [8.574, 10.322, 20.727], [10.256, 6.542, 22.763], [1.504, 1.617, 24.577], [1.657, 1.158, 19.264], [5.004, 7.926, 20.701], [0.68, 9.267, 15.999], [10.125, 3.652, 20.453], [3.255, 8.014, 24.154], [5.005, 1.618, 24.579], [1.536, 10.414, 20.889], [1.481, 5.14, 20.71], [10.254, 1.291, 22.766], [1.525, 2.636, 20.675], [3.312, 2.343, 18.878], [5.006, 6.868, 24.579], [5.067, 6.453, 19.279], [6.754, 9.263, 22.57], [10.254, 4.015, 22.573], [9.34, 6.723, 13.179], [6.819, 8.997, 20.432], [0.018, 3.338, 17.102], [6.756, 8.013, 24.154], [10.341, 2.19, 18.907], [1.376, 4.98, 17.453], [5.001, 4.059, 24.528], [8.502, 4.06, 24.529], [3.556, 5.02, 18.791], [6.755, 1.291, 22.767], [4.953, 2.639, 20.86], [8.507, 6.867, 24.579], [5.005, 0.178, 23.054], [8.572, 7.805, 20.558], [8.82, 2.533, 16.361], [3.255, 4.014, 22.569], [3.275, 3.78, 20.434], [6.735, 3.728, 20.481], [1.504, 0.178, 23.052], [4.935, 5.178, 20.956], [5.005, 5.428, 23.055], [5.004, 9.308, 24.527], [8.504, 0.179, 23.054], [6.755, 4.013, 22.571], [10.315, 7.228, 18.743], [3.235, 8.965, 20.443], [1.503, 9.308, 24.525], [9.635, 4.539, 18.626], [8.55, 5.141, 20.886], [3.255, 9.262, 22.57], [10.255, 2.764, 24.155], [1.619, 6.308, 19.078], [1.504, 5.428, 23.055], [1.504, 6.868, 24.579], [6.654, 5.111, 19.062], [8.306, 1.164, 19.017], [3.223, 7.543, 18.865], [6.498, 10.313, 18.882], [9.014, 0.105, 17.012], [5.13, 6.648, 17.149], [3.261, 3.532, 14.896], [10.301, 6.832, 15.73], [5.735, 3.524, 13.572], [7.729, 8.986, 13.351], [5.393, 9.332, 16.689], [1.211, 1.233, 13.905], [6.767, 7.653, 18.896], [5.834, 4.912, 15.614], [7.967, 6.148, 16.96], [0.626, 3.758, 15.108], [1.321, 8.629, 11.878], [3.698, 5.056, 16.502]]}, "structure_after_r2SCAN": {"cell_angstrom": [10.5, 10.5, 30.0], "elements": "O O Si O O O O O O O Si O O O Si Si O O Si Si O O Si Si O O Si O Si Si O Si Si Si Si Si O Si Si O Si O Si O O O O O Si O O O O O O Si O O O O O O O Si O O Si O O O O O Hf O O Hf O O O O O Hf Hf Hf O Hf O O O O Hf O O O Hf O O Hf Hf O O O O O O O Hf O O O Hf Hf Hf O O O O O O O O Hf O O O Hf Hf Hf O Hf O Hf O O Hf O O O O Hf Hf Hf O O Yb O O O O O Ba Ba Ba Ba Ba O O O O Ba Yb", "tags": "01011101001011010000100101111100011100000000010100001111011111011111100021121221221111222221221111221121121221112112212122112112122221121122122111111111111111111", "positions_angstrom": [[8.918, 8.432, 8.599], [3.333, 10.526, 12.723], [9.775, 1.052, 7.366], [7.542, 9.756, 10.34], [9.77, 8.912, 11.225], [5.586, 0.412, 11.373], [4.837, 8.443, 8.197], [9.237, 0.978, 13.963], [6.283, 1.078, 8.813], [0.777, 1.049, 6.778], [4.34, 6.769, 11.638], [5.702, 6.305, 5.769], [0.82, 0.456, 11.39], [4.993, 6.615, 10.17], [7.134, 6.383, 6.641], [0.162, 10.481, 16.514], [3.78, 4.45, 5.514], [2.109, 9.531, 5.653], [1.842, 8.138, 6.495], [5.511, 2.351, 8.168], [6.833, 0.956, 15.111], [2.535, 3.349, 7.468], [4.111, 5.93, 6.165], [8.717, 3.335, 10.624], [6.579, 3.515, 7.945], [1.008, 1.432, 16.453], [0.457, 1.411, 10.208], [2.677, 6.607, 11.349], [8.39, 1.326, 15.275], [8.68, 8.522, 10.17], [4.159, 5.885, 7.789], [8.142, 3.76, 7.667], [2.794, 3.078, 9.037], [6.539, 6.451, 15.805], [1.976, 4.621, 14.115], [9.202, 6.07, 11.651], [8.94, 2.442, 7.066], [2.239, 0.499, 6.352], [9.228, 8.556, 7.009], [8.087, 7.658, 6.239], [5.133, 6.892, 8.632], [8.111, 5.044, 6.642], [3.501, 2.99, 6.203], [4.367, 2.756, 9.236], [4.866, 2.257, 6.693], [10.194, 2.731, 10.86], [2.849, 6.98, 5.846], [6.687, 7.765, 14.859], [3.508, 9.333, 8.527], [3.264, 0.193, 7.633], [6.653, 6.576, 8.183], [2.259, 8.384, 8.064], [8.21, 7.016, 10.709], [0.202, 5.824, 10.932], [1.794, 4.387, 12.498], [4.249, 9.93, 11.578], [0.204, 7.961, 6.551], [2.337, 4.395, 9.911], [7.605, 2.086, 10.812], [4.842, 5.667, 12.62], [4.611, 8.366, 12.024], [0.348, 10.088, 18.122], [8.663, 4.085, 9.178], [6.807, 0.705, 10.306], [3.529, 9.731, 10.096], [8.474, 4.547, 11.702], [1.728, 5.272, 11.126], [1.849, 1.889, 9.515], [2.308, 6.121, 14.625], [9.102, 10.183, 6.756], [2.8, 1.732, 5.421], [9.939, 0.973, 8.986], [10.28, 8.119, 23.631], [6.553, 2.51, 18.41], [8.456, 2.711, 20.163], [6.78, 2.871, 23.633], [1.518, 7.983, 20.18], [1.533, 4.164, 24.005], [3.28, 1.396, 22.244], [5.02, 10.549, 20.469], [10.278, 9.37, 22.047], [3.28, 2.87, 23.631], [4.993, 1.335, 18.939], [10.306, 8.984, 19.889], [3.398, 10.46, 18.406], [8.416, 6.41, 18.637], [8.53, 1.725, 24.058], [3.28, 6.646, 22.246], [6.781, 6.646, 22.245], [8.529, 9.414, 24.005], [8.53, 5.533, 22.533], [8.601, 10.447, 20.195], [10.281, 6.648, 22.242], [1.529, 1.723, 24.056], [1.686, 1.274, 18.751], [5.023, 8.076, 20.216], [0.595, 9.45, 15.378], [10.14, 3.75, 19.98], [3.28, 8.12, 23.633], [5.03, 1.724, 24.057], [1.548, 10.533, 20.362], [1.518, 5.253, 20.256], [10.28, 1.397, 22.245], [1.552, 2.752, 20.16], [3.33, 2.469, 18.382], [5.031, 6.974, 24.057], [5.105, 6.6, 18.839], [6.779, 9.369, 22.049], [10.279, 4.121, 22.051], [9.424, 6.737, 13.088], [6.846, 9.146, 19.934], [0.031, 3.513, 16.717], [6.782, 8.118, 23.632], [10.365, 2.3, 18.44], [1.4, 5.122, 17.078], [5.026, 4.164, 24.006], [8.527, 4.166, 24.007], [3.593, 5.167, 18.344], [6.78, 1.396, 22.246], [4.97, 2.758, 20.354], [8.532, 6.973, 24.058], [5.03, 0.283, 22.532], [8.6, 7.94, 20.104], [8.803, 2.746, 16.02], [3.28, 4.12, 22.048], [3.296, 3.888, 19.942], [6.742, 3.846, 19.979], [1.529, 0.284, 22.53], [4.965, 5.292, 20.464], [5.03, 5.534, 22.533], [5.029, 9.414, 24.006], [8.529, 0.285, 22.532], [6.78, 4.119, 22.05], [10.337, 7.351, 18.305], [3.259, 9.1, 19.943], [1.528, 9.414, 24.004], [9.644, 4.672, 18.18], [8.577, 5.253, 20.407], [3.28, 9.368, 22.048], [10.28, 2.87, 23.633], [1.657, 6.452, 18.666], [1.529, 5.534, 22.533], [1.529, 6.973, 24.058], [6.678, 5.256, 18.604], [8.306, 1.311, 18.504], [3.247, 7.674, 18.403], [6.507, 10.445, 18.373], [9.014, 0.282, 16.507], [5.156, 6.846, 16.726], [3.218, 3.693, 14.644], [10.302, 6.89, 15.506], [5.777, 3.522, 13.365], [7.903, 9.247, 13.193], [5.312, 9.505, 16.168], [1.272, 1.581, 13.587], [6.804, 7.774, 18.465], [5.89, 5.039, 15.3], [7.991, 6.315, 16.567], [0.588, 4.019, 14.781], [1.321, 8.651, 12.449], [3.76, 5.234, 16.122]]}, "run_times": ["melt and quench of 2 cells with the learned potential PET-MAD, 64 runs (161 atoms): 2,278 to 5,481 s each on 4 vCPUs (AMD EPYC, Intel Xeon).", "r²SCAN relaxation in VASP, 127 runs (161 atoms): 1,347 to 9,140 s each on 16 vCPUs (AMD EPYC, Intel Xeon).", "HSE06 single point in VASP, 4 runs (161 atoms): 1,898 to 2,344 s each on 16 vCPUs (AMD EPYC)."]}